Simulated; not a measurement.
{"formula": "Hf3Zr3CuSb2", "space_group": "P-62m", "property": "electric field gradients and quadrupole couplings", "method": {"name": "r²SCAN", "program": "dft", "known_error": "In our tests on 74 crystals, 83 quadrupole couplings of various elements lay typically 10% from the measured ones, and within 25% four times in five, though small ones can be far off."}, "notes": ["The gradients are for atoms at rest. Vzz is the tensor's principal value of largest size. A coupling is the size of eQVzz/h, for the isotope's tabulated quadrupole moment Q (Stone, IAEA, INDC(NDS)-0833, 2021).", "Spin–orbit coupling is left out, which can move the gradients at and beside Hf and Sb. In our tests it moved some heavy elements' by next to nothing, and Bi's in Bi₂Se₃ by over half."], "caution": "Some of these results are doubtful; see the notes after them.", "values": {"sites": {"Hf": {"Vzz_1e21_V_per_m2": -15.0, "asymmetry": 0.93, "isotope": "177Hf", "quadrupole_coupling_size_MHz": 1221, "highest_NQR_line_MHz": 238}, "Zr": {"Vzz_1e21_V_per_m2": 3.21, "asymmetry": 0.36, "isotope": "91Zr", "quadrupole_coupling_size_MHz": 13.7, "highest_NQR_line_MHz": 4.0}, "Cu": {"Vzz_1e21_V_per_m2": -0.96, "asymmetry": 0.0, "Vzz_axis": "along c", "isotope": "63Cu", "quadrupole_coupling_size_MHz": 5.13, "highest_NQR_line_MHz": 2.56}, "Sb": {"Vzz_1e21_V_per_m2": 2.55, "asymmetry": 0.0, "isotope": "121Sb", "quadrupole_coupling_size_MHz": 33.4, "highest_NQR_line_MHz": 10.0}}}, "structure": {"cell": {"a": 7.693, "c": 3.725}, "sites": [["Hf", "3f", 0.4009, 0, 0], ["Zr", "3g", 0.7568, 0, 0.5], ["Cu", "1a", 0, 0, 0], ["Sb", "2d", "1/3", "2/3", 0.5]], "relaxed_in": "r²SCAN", "starting_structure": "a calculated one from the Open Quantum Materials Database"}, "ground_state": {"method": "r²SCAN", "program": "dft", "energy_above_hull_meV_per_atom": 96, "magnetic_order": "none"}, "notes_on_the_results": {"notes": ["By Löwdin's projections, Cu's d orbitals hold 9.55 electrons, and dxy + dx²−y² − (dxz + dyz)/2 − dz² is +0.03, with z along the axis of Vzz. These counts move charge from anions to cations, so they compare only between sites with like neighbours, and to about 0.03 electron. A positive imbalance makes Vzz more positive, but uneven p orbitals, which aren't counted, often outweigh it.", "At Hf, Zr and Sb, a coarser mesh of k-points may change the gradient by up to a quarter, or by 0.04 × 10²¹ V/m² where it is small.", "Where the asymmetry is near 1, Vzz's sign and axis say little.", "The remaining notes are on the crystal's structure and ground state.", "The crystal lies 96 meV per atom above another structure of this formula, one from OQMD in space group P-62m too but with its atoms arranged differently."]}, "run_times": {"this_property": ["r²SCAN single point with electric field gradients (9 atoms, 2,662 k-points): 54 s on 16 vCPUs (Intel Xeon).", "r²SCAN single point with electric field gradients (9 atoms, 1,377 k-points): 2.3 min on 4 vCPUs (Intel Xeon).", "r²SCAN single point (9 atoms, 637 k-points): 1.8 min on 4 vCPUs (Intel Xeon).", "Together these used 31 vCPU-minutes."]}}